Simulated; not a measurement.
{"formula": "La2Rh4GaSb3", "space_group": "P-4m2", "property": "magnetic moments under pressure", "method": {"name": "r²SCAN, from cells of slightly less and more volume with the shape and atoms relaxed, at 0 K", "program": "dft", "known_error": "In our tests of r²SCAN on three strongly magnetic metals, the net moment's fall with pressure was within 12% of the measured one in two of them, but three times too small in YFe₂, and in 29 crystals whose d ln m/d ln V was 1 or more, another meta-GGA found no magnetic order in half, and typically differed by a factor of two in the rest."}, "notes": ["The values leave out spin–orbit coupling.", "The remaining notes are on the crystal's structure and ground state.", "The magnetic orders were compared without spin–orbit coupling, which is strong on Rh, and can change which is lowest."], "caution": "The crystal's structure or ground state is in some doubt; see the notes after the results.", "values": {"log_moment_slope_with_log_volume": 5.47, "hydrostatic_bulk_modulus_GPa": 123}, "structure": {"cell": {"a": 4.445, "c": 10.621}, "sites": [["La", "2g", 0, 0.5, 0.2574], ["Rh", "1a", 0, 0, 0], ["Rh", "1b", 0.5, 0.5, 0], ["Rh", "2g", 0, 0.5, 0.6232], ["Ga", "1c", 0.5, 0.5, 0.5], ["Sb", "1d", 0, 0, 0.5], ["Sb", "2g", 0, 0.5, 0.8665]], "relaxed_in": "r²SCAN", "starting_structure": "a calculated one from the Alexandria database"}, "ground_state": {"method": "r²SCAN", "program": "dft", "energy_above_hull_meV_per_atom": 3, "magnetic_order": "ferromagnetic", "kind_of_order_is_decided_in_this_method": false}, "notes_on_the_results": {"notes": ["With 2% less and more volume (steps of 0.02 in ln V), and the shape and atoms relaxed, in the same magnetic order, the pressure changes by +2.57 and −2.36 GPa, which is a bulk modulus of 123 GPa. Each 1% of volume changes a by 0.42% and c by 0.17%.", "The integral of the spin density's size, which is 0.09 μB per atom, changes by −12.57% when squeezed and by +9.31% when stretched, so d ln m/d ln V is 5.47. The net moment changes by −0.093 and +0.069 μB per formula unit.", "The remaining notes are on the crystal's structure and ground state.", "The magnetic order is undecided, since the lowest states are too close to rank with confidence. DFT often gives a metal weak moments that the real one lacks, so this one's may not be real."]}, "run_times": {"this_property": ["r²SCAN relaxation in a fixed cell, 7 runs (10 atoms, 432 k-points, spin-polarised): from 25 s to 2.3 min (both of those: 3 steps) on 16 vCPUs, summing to 6.4 min."]}}